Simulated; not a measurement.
{"formula": "GdY2Mg3Ru2Pt", "space_group": "Amm2", "property": "plasma frequency and Fermi velocity", "method": {"name": "r²SCAN", "program": "The DFT code and BoltzTraP2 26.3.1", "known_error": "In our tests on 28 metals, its plasma frequencies missed the measured ones by 13% in the median and were mostly too high, most of all in the magnets Fe and FeSn, at 1.7 and 2.6 times the measured."}, "notes": ["BoltzTraP2 interpolated the bands from 672 irreducible k-points. The sums over the Fermi surface are at 300 K, without spin–orbit coupling. The plasma frequency is Drude's, unscreened. All electrons are taken to have one mean free path λ, which isn't calculated. Correlations that make electrons heavier are left out.", "These are the figures of the magnetic order that is given, and can change much with that order.", "The remaining notes are on the crystal's structure and ground state.", "r²SCAN can choose the wrong magnetic order in a metal."], "caution": "The crystal's structure or ground state is in some doubt; see the notes after the results.", "structure": {"cell": {"a": 4.061, "b": 12.565, "c": 7.285}, "sites": [["Gd", "2a", 0, 0, 0], ["Y", "4d", 0, 0.2088, 0.3737], ["Mg", "2b", 0.5, 0, 0.3374], ["Mg", "4e", 0.5, 0.1231, 0.7032], ["Ru", "4e", 0.5, 0.166, 0.0803], ["Pt", "2a", 0, 0, 0.5802]], "relaxed_in": "r²SCAN", "starting_structure": "a calculated one from the Open Quantum Materials Database"}, "values": {"plasma_frequency_eV": 2.39, "rms_fermi_velocity_1e5_m_per_s": 4.01, "resistivity_times_mean_free_path_1e-16_ohm_m2": 39.3, "lowest_plasma_frequency_eV": 1.57, "highest_plasma_frequency_eV": 3.38, "resistivity_times_mean_free_path_along_best_axis_1e-16_ohm_m2": 21.9, "resistivity_times_mean_free_path_along_worst_axis_1e-16_ohm_m2": 76.3}, "ground_state": {"method": "r²SCAN", "program": "dft", "energy_above_hull_meV_per_atom": 0, "magnetic_order": "antiferromagnetic", "kind_of_order_is_decided_in_this_method": false}, "notes_on_the_results": {"notes": ["The plasma frequency is 3.38 eV along a, 1.82 along b and 1.57 along c, with a root mean square of 2.39. On their own k-mesh, these sums have 0.28 states per eV and atom at the Fermi level.", "The resistivity times λ is 21.9 × 10⁻¹⁶ Ω m² along a, 56.8 along b and 76.3 along c, with a harmonic mean of 39.3.", "The remaining notes are on the crystal's structure and ground state.", "The magnetic order is undecided, since the lowest states are too close to rank with confidence."]}, "run_times": {"this_property": ["r²SCAN single point with band energies, 8 runs (18 atoms, 240 k-points, spin-polarised): from 78 s (bands at 48 k-points) to 4.9 min (bands at 320 k-points) on 16 vCPUs, summing to 23 min.", "BoltzTraP2, band interpolation and Boltzmann transport, 4 runs (18 atoms, 22 bands): from 3 s (48 irreducible k-points) to 6 s (672 irreducible k-points) on 4 vCPUs (AMD EPYC), summing to 16 s.", "Together these used 6.2 vCPU-hours."]}}